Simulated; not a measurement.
{"formula": "Sr2PoO4", "space_group": "Pbam", "property": "spin–orbit splittings at the band edges", "method": {"name": "r²SCAN with spin–orbit coupling", "program": "dft", "known_error": "In our tests on 11 semiconductors with no atom heavier than tellurium, r²SCAN's split-off energies were typically 5% under the measured ones (in Carrier and Wei, arXiv:cond-mat/0403409), while its gaps are usually too narrow, and its spin splittings have had only one test against measurement (Sakano et al., arXiv:1205.3005)."}, "notes": ["The bands, and so the gap, were made self-consistent with spin–orbit coupling, with no atom moved.", "The crystal has an inversion, which with time reversal keeps every level twofold, so no band's spins are split.", "Coordinates of k are in the reciprocal axes of the conventional cell.", "The remaining notes are on the crystal's structure and ground state.", "Rough estimates, from structures that learned potentials relaxed, put some other structures of this formula higher, and DFT didn't calculate them.", "Nearly all the compounds of Po from which the hull is built are copies of like elements' compounds, so a missing competing phase is likelier than usual.", "Without spin–orbit coupling, the gap in r²SCAN of a compound of Pb, Bi or Po can be far wider than the real one, as it is in PbTe and Bi₂Te₃.", "With spin–orbit coupling a gap in r²SCAN is usually too narrow, so it needn't be nearer the real one than the gap without."], "structure": {"cell": {"a": 6.177, "b": 10.425, "c": 3.543}, "sites": [["Sr", "4g", 0.0699, 0.3193, 0], ["Po", "2b", 0, 0, 0.5], ["O", "4g", 0.231, 0.0456, 0], ["O", "4h", 0.1397, 0.8035, 0.5]], "relaxed_in": "r²SCAN", "starting_structure": "a guess, made by putting other elements into another crystal's structure, with its cell estimated from like compounds, by learned potentials and a fit to DFT's volumes"}, "values": {"r²SCAN_gap_without_the_coupling_eV": 1.61, "r²SCAN_gap_with_the_coupling_eV": 1.23, "valence_top_at": "near k = (0.22, 0, 0.5)", "conduction_bottom_at": "near k = (0.34, 0, 0)", "valence_spin_splitting_meV": 0, "valence_spin_splitting_coefficient_α_eV_Å": 0, "conduction_spin_splitting_meV": 0, "conduction_spin_splitting_coefficient_α_eV_Å": 0}, "ground_state": {"method": "r²SCAN", "program": "dft", "energy_above_hull_meV_per_atom": 0, "magnetic_order": "none"}, "notes_on_the_results": {"notes": ["Without the coupling, neither edge is a threefold level that lies clear of the other bands, so no split-off energy is given."]}, "run_times": {"this_property": ["r²SCAN+SOC single point with band energies (14 atoms, 48 k-points, with a search for the band edges over many further k-points): 8.1 min on 16 vCPUs (Intel Xeon)."]}}